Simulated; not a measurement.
{"material": "amorphous SiO₂/largely crystalline HfO₂ with an oxide layer of 50% Li and 50% Nb", "family": "dipole layers between amorphous silica and largely crystalline hafnia", "design": {"dopant": "Li", "codopant": "Nb", "share": 50}, "added_cations_1e14_per_cm2": {"Li": 3.63, "Nb": 3.63}, "method": "Learned potentials made this structure. NEP89 quenched the two films, and PET-MAD relaxed them, and then, with every mass set to 25 u, melted the middle of the stack at 5000 K, held it at 3200 K for 4.5 ps, cooled it to 1400 K in 9 ps and then to 100 K, and relaxed it. r²SCAN at 500 eV (PAW, Γ point, dipole correction) then relaxed it for up to 12 steps, towards 0.12 eV/Å. Atoms tagged 0 stayed where the potentials put them, and those tagged 2 moved as one body. The undoped stacks' and crystalline oxides' values were calculated beforehand in the DFT code, with the same PAW files. A threshold shift is the vacuum step of a blank, which is the same stack with a layer of HfO₂, less this stack's.", "check_against_measurements": "This method missed its check: for six elements, differences between mean shifts were 0.32 V off, where 0.25 was allowed and predicting no change gives 0.44. That supports a large change's direction, and not its size. The other quantities are unchecked. No measured shift was compared for Li. No measured shift was compared for Nb.", "limits": "There is no silicon channel, gate metal or fixed charge, and the layer was put at the interface by hand. The potentials have no explicit long-range electrostatics. PET-MAD's energies favour large dipoles more than r²SCAN's do, so it probably exaggerates differences between layers. The slab's free faces can set its gap. The melt's height is fixed by an assumed volume for each oxide, which the added thickness mostly repeats.", "note": "This is one small glass. Its step scatters from glass to glass by 0.6 to 1.2 V, depending on the layer, so only the mean of many is a prediction. A state's shares are as the DFT code divides it among the atoms, and another division would give other shares.", "zero_of_the_shifts": "The blank only adds HfO₂ to HfO₂, which should shift nothing, yet its vacuum step lies 0.26 ± 0.05 V from that of the stack with no layer, for an unknown cause. So the zero of these shifts is unsure by about that much, and those from the blank were mostly more negative than the measured ones.", "threshold_shift_of_all_cells_V": {"mean": -0.575, "standard_error": 0.079, "cells": 125, "mean_from_the_stack_with_no_layer": -0.315}, "r2SCAN": {"vacuum_step_hafnia_less_silica_eV": -2.204, "slab_gap_eV": 3.45, "highest_filled_state_shares": {"O": 0.93, "Si": 0.03, "Hf": 0.0, "Li": 0.03, "Nb": 0.0}, "lowest_empty_state_shares": {"O": 0.34, "Si": 0.01, "Hf": 0.08, "Li": 0.0, "Nb": 0.57}, "threshold_shift_V": 0.586, "largest_force_left_eV_per_angstrom": 0.12, "dopants": {"Li": {"effective_coordination_number": 2.89, "oxygen_bond_angstrom": 1.947, "share_of_its_oxygens_on_Si": 0.44, "share_of_its_oxygens_on_Hf": 0.56}, "Nb": {"effective_coordination_number": 4.64, "oxygen_bond_angstrom": 1.918, "share_of_its_oxygens_on_Si": 0.35, "share_of_its_oxygens_on_Hf": 0.6}}, "Si_O_Si_bridges": 41, "oxygens_on_one_Si": 14, "O_O_bonds": 0}, "structure_from_the_learned_potentials": {"cell_angstrom": [10.5, 10.5, 29.0], "elements": "O O O O Si O Si O O O O O Si O O Si Si Si O Si Si O O O Si O Si O O Si O O O Si O O O O O Si Si O O Si O O O O O Si Si O O O O O O Si Si O Si O O O Si Si O O Si O O Si O O Hf Hf O O O O O O O O O Hf Hf O Hf O Hf Hf Hf Hf O O Hf O Hf O O O O O O O O Hf Hf O Hf Hf Hf O O O Hf O O O O O O Hf O Hf O O O O O O Hf Hf O O O Hf O O O O Hf Hf O O Li O Nb Nb O O O O Nb O Nb O O O Li O Li Li", "tags": "10110000110111101011100100001110110111110001000101110100000011100101001011211212112221121211122221221211121222221122222121121111121221211112221211111111111111111111", "positions_angstrom": [[2.502, 7.233, 10.658], [8.443, 6.073, 7.976], [7.542, 5.392, 12.353], [3.625, 9.44, 10.102], [9.724, 2.888, 8.458], [2.887, 0.908, 8.162], [4.263, 3.494, 7.13], [10.034, 6.24, 5.966], [0.897, 9.238, 10.174], [8.985, 0.346, 11.96], [4.219, 4.968, 6.463], [9.103, 6.459, 10.486], [3.419, 1.863, 9.414], [5.147, 7.13, 10.584], [4.622, 5.678, 12.95], [7.697, 0.242, 5.988], [1.706, 3.067, 11.725], [8.454, 5.959, 6.343], [5.366, 10.417, 17.768], [4.299, 4.386, 11.995], [4.803, 3.559, 16.545], [3.634, 6.554, 8.325], [2.22, 6.694, 6.161], [5.722, 3.616, 11.752], [1.938, 1.7, 7.076], [7.77, 4.581, 5.753], [6.352, 8.117, 6.247], [4.83, 7.526, 6.103], [7.506, 4.454, 9.915], [5.031, 10.14, 10.562], [8.339, 2.916, 11.913], [3.028, 2.708, 6.374], [8.902, 8.91, 9.261], [8.764, 5.353, 9.372], [8.655, 2.882, 7.27], [9.391, 1.917, 9.747], [3.759, 8.011, 13.592], [4.816, 4.906, 15.688], [5.402, 9.591, 12.037], [9.428, 1.767, 11.409], [7.491, 9.409, 8.63], [9.236, 10.458, 5.544], [0.541, 7.594, 8.061], [2.308, 8.826, 10.834], [6.641, 9.567, 5.515], [3.904, 3.24, 8.722], [10.012, 4.357, 9.092], [6.496, 9.869, 9.834], [6.643, 8.289, 7.83], [3.785, 6.479, 9.964], [7.262, 4.026, 11.485], [2.208, 2.336, 10.363], [7.672, 0.173, 7.622], [7.644, 7.918, 12.205], [0.144, 10.117, 7.829], [0.609, 8.67, 5.66], [5.844, 3.1, 6.959], [0.024, 8.908, 8.909], [0.727, 7.261, 6.461], [7.322, 1.73, 5.435], [8.599, 6.608, 12.029], [0.417, 2.114, 12.056], [3.735, 4.982, 10.584], [1.306, 0.767, 5.904], [0.179, 10.134, 6.198], [2.579, 9.153, 13.834], [0.671, 2.4, 7.877], [9.904, 6.538, 12.94], [3.73, 6.478, 6.727], [7.495, 7.1, 5.701], [4.655, 1.192, 10.241], [7.357, 3.101, 6.342], [10.199, 5.704, 19.904], [2.104, 2.045, 19.411], [7.428, 7.153, 23.137], [0.351, 3.751, 19.392], [3.415, 10.496, 14.291], [8.576, 1.903, 23.564], [6.031, 7.158, 14.559], [8.902, 3.654, 21.752], [5.819, 7.737, 17.514], [10.205, 8.827, 19.961], [3.325, 5.399, 23.562], [0.928, 3.65, 21.559], [0.889, 8.902, 23.517], [0.962, 0.239, 19.418], [5.615, 7.61, 12.463], [8.577, 8.901, 23.565], [6.847, 3.762, 19.461], [6.176, 3.655, 21.552], [10.346, 7.842, 15.967], [3.878, 8.876, 17.968], [1.665, 7.017, 19.472], [7.428, 3.653, 23.138], [3.331, 8.906, 23.561], [6.135, 8.904, 23.506], [4.767, 8.905, 22.031], [7.426, 5.871, 19.356], [10.019, 8.903, 22.042], [3.33, 1.903, 23.561], [7.464, 8.701, 19.47], [3.647, 3.653, 21.744], [7.504, 1.565, 18.979], [2.08, 9.408, 12.319], [3.58, 7.02, 18.846], [3.652, 7.154, 21.752], [2.091, 4.896, 19.38], [4.767, 1.905, 22.031], [7.431, 0.152, 23.138], [0.886, 1.904, 23.519], [10.019, 1.904, 22.044], [2.181, 3.652, 23.142], [6.427, 10.425, 19.446], [5.831, 3.68, 17.778], [8.9, 7.156, 21.746], [6.131, 5.404, 23.509], [2.181, 7.153, 23.142], [6.178, 7.152, 21.55], [0.93, 7.156, 21.558], [8.557, 7.556, 17.177], [3.651, 0.156, 21.745], [4.985, 5.088, 19.908], [8.812, 8.782, 15.017], [2.185, 0.153, 23.143], [0.47, 3.66, 14.582], [5.734, 7.004, 19.38], [6.003, 9.857, 15.333], [10.144, 1.86, 19.981], [5.006, 2.122, 19.93], [0.883, 5.407, 23.51], [1.337, 8.72, 14.788], [8.573, 5.406, 23.561], [4.764, 5.403, 22.033], [3.55, 3.406, 19.252], [6.135, 1.906, 23.505], [4.919, 8.948, 19.903], [0.252, 3.123, 17.495], [8.995, 7.35, 19.102], [10.224, 0.324, 17.841], [8.904, 0.153, 21.752], [0.929, 0.152, 21.562], [6.178, 0.152, 21.552], [7.052, 8.234, 15.884], [10.015, 5.406, 22.037], [2.36, 5.776, 14.454], [1.08, 4.564, 11.976], [9.336, 9.914, 13.529], [10.261, 6.016, 15.416], [4.06, 6.477, 14.924], [4.54, 0.413, 15.767], [3.574, 7.648, 16.228], [3.174, 3.298, 12.525], [0.49, 7.316, 17.911], [3.342, 3.36, 17.239], [0.675, 5.239, 13.77], [8.755, 3.71, 18.809], [9.11, 1.918, 17.81], [2.222, 9.158, 19.166], [5.034, 2.232, 15.633], [8.48, 2.257, 16.217], [7.721, 9.672, 11.425], [3.096, 10.408, 16.841], [9.652, 3.976, 15.94], [1.62, 3.147, 16.213]]}, "structure_after_r2SCAN": {"cell_angstrom": [10.5, 10.5, 29.0], "elements": "O O O O Si O Si O O O O O Si O O Si Si Si O Si Si O O O Si O Si O O Si O O O Si O O O O O Si Si O O Si O O O O O Si Si O O O O O O Si Si O Si O O O Si Si O O Si O O Si O O Hf Hf O O O O O O O O O Hf Hf O Hf O Hf Hf Hf Hf O O Hf O Hf O O O O O O O O Hf Hf O Hf Hf Hf O O O Hf O O O O O O Hf O Hf O O O O O O Hf Hf O O O Hf O O O O Hf Hf O O Li O Nb Nb O O O O Nb O Nb O O O Li O Li Li", "tags": "10110000110111101011100100001110110111110001000101110100000011100101001011211212112221121211122221221211121222221122222121121111121221211112221211111111111111111111", "positions_angstrom": [[2.541, 7.228, 10.675], [8.443, 6.073, 7.976], [7.508, 5.476, 12.318], [3.65, 9.422, 10.057], [9.724, 2.888, 8.458], [2.887, 0.908, 8.162], [4.263, 3.494, 7.13], [10.034, 6.24, 5.966], [0.916, 9.218, 10.171], [8.968, 0.42, 11.975], [4.219, 4.968, 6.463], [9.153, 6.461, 10.485], [3.418, 1.865, 9.41], [5.187, 7.112, 10.559], [4.655, 5.687, 12.935], [7.697, 0.242, 5.988], [1.728, 3.098, 11.716], [8.454, 5.959, 6.343], [5.503, 10.489, 17.728], [4.324, 4.393, 11.987], [4.933, 3.602, 16.509], [3.634, 6.554, 8.325], [2.22, 6.694, 6.161], [5.747, 3.62, 11.755], [1.938, 1.7, 7.076], [7.77, 4.581, 5.753], [6.352, 8.117, 6.247], [4.83, 7.526, 6.103], [7.502, 4.493, 9.908], [5.036, 10.139, 10.549], [8.386, 3.013, 11.922], [3.028, 2.708, 6.374], [8.904, 8.911, 9.26], [8.778, 5.366, 9.368], [8.655, 2.882, 7.27], [9.385, 1.938, 9.755], [3.838, 8.015, 13.563], [4.953, 4.957, 15.668], [5.422, 9.572, 12.013], [9.434, 1.828, 11.414], [7.491, 9.409, 8.63], [9.236, 10.458, 5.544], [0.541, 7.594, 8.061], [2.339, 8.822, 10.813], [6.641, 9.567, 5.515], [3.904, 3.24, 8.722], [10.012, 4.357, 9.092], [6.501, 9.894, 9.822], [6.643, 8.289, 7.83], [3.81, 6.473, 9.954], [7.27, 4.077, 11.477], [2.215, 2.351, 10.363], [7.672, 0.173, 7.622], [7.712, 7.976, 12.18], [0.144, 10.117, 7.829], [0.609, 8.67, 5.66], [5.844, 3.1, 6.959], [0.024, 8.908, 8.909], [0.727, 7.261, 6.461], [7.322, 1.73, 5.435], [8.636, 6.645, 12.016], [0.425, 2.168, 12.049], [3.763, 4.976, 10.573], [1.306, 0.767, 5.904], [0.179, 10.134, 6.198], [2.677, 9.172, 13.803], [0.671, 2.4, 7.877], [9.914, 6.528, 12.966], [3.73, 6.478, 6.727], [7.495, 7.1, 5.701], [4.639, 1.19, 10.255], [7.357, 3.101, 6.342], [10.366, 5.788, 19.886], [2.271, 2.115, 19.391], [7.615, 7.233, 23.118], [0.507, 3.832, 19.364], [3.519, 10.51, 14.263], [8.763, 1.983, 23.546], [6.11, 7.188, 14.532], [9.089, 3.734, 21.733], [5.96, 7.818, 17.508], [10.387, 8.896, 19.942], [3.513, 5.479, 23.544], [1.116, 3.73, 21.54], [1.076, 8.982, 23.499], [1.122, 0.306, 19.394], [5.689, 7.594, 12.42], [8.764, 8.981, 23.546], [6.989, 3.835, 19.432], [6.364, 3.735, 21.534], [10.443, 7.863, 15.932], [4.021, 8.94, 17.931], [1.803, 7.1, 19.437], [7.616, 3.733, 23.12], [3.519, 8.986, 23.543], [6.323, 8.984, 23.488], [4.955, 8.985, 22.013], [7.572, 5.954, 19.316], [10.207, 8.983, 22.024], [3.518, 1.983, 23.542], [7.629, 8.806, 19.44], [3.835, 3.733, 21.725], [7.655, 1.638, 18.959], [2.149, 9.425, 12.296], [3.732, 7.096, 18.846], [3.839, 7.234, 21.733], [2.25, 4.965, 19.338], [4.954, 1.985, 22.013], [7.618, 0.232, 23.12], [1.074, 1.984, 23.501], [10.206, 1.984, 22.025], [2.368, 3.732, 23.123], [6.56, 10.51, 19.406], [5.947, 3.729, 17.762], [9.088, 7.236, 21.728], [6.318, 5.484, 23.49], [2.368, 7.233, 23.124], [6.365, 7.232, 21.532], [1.117, 7.236, 21.539], [8.678, 7.616, 17.157], [3.838, 0.236, 21.726], [5.15, 5.154, 19.893], [8.911, 8.806, 14.98], [2.373, 0.233, 23.125], [0.55, 3.678, 14.553], [5.871, 7.081, 19.358], [6.11, 9.878, 15.311], [10.312, 1.937, 19.959], [5.176, 2.201, 19.915], [1.071, 5.487, 23.492], [1.446, 8.724, 14.766], [8.761, 5.486, 23.543], [4.952, 5.483, 22.015], [3.705, 3.481, 19.214], [6.322, 1.986, 23.487], [5.078, 9.03, 19.885], [0.4, 3.202, 17.476], [9.131, 7.434, 19.071], [10.371, 0.39, 17.832], [9.091, 0.233, 21.734], [1.117, 0.232, 21.544], [6.366, 0.232, 21.534], [7.154, 8.257, 15.835], [10.202, 5.486, 22.019], [2.427, 5.792, 14.478], [1.126, 4.608, 11.963], [9.352, 9.971, 13.507], [10.342, 6.024, 15.432], [4.132, 6.5, 14.901], [4.661, 0.461, 15.721], [3.713, 7.684, 16.225], [3.195, 3.314, 12.524], [0.634, 7.394, 17.872], [3.47, 3.41, 17.201], [0.738, 5.26, 13.759], [8.904, 3.782, 18.805], [9.269, 1.989, 17.802], [2.378, 9.227, 19.143], [5.173, 2.283, 15.593], [8.63, 2.317, 16.213], [7.692, 9.76, 11.447], [3.231, 10.469, 16.814], [9.758, 4.035, 15.926], [1.743, 3.205, 16.163]]}, "run_times": ["melt and quench of 2 cells with the learned potential PET-MAD, 64 runs (164 atoms): 2,127 to 5,883 s each on 4 vCPUs (AMD EPYC, Intel Xeon).", "r²SCAN relaxation, 125 runs (164 atoms): 100 to 627 s each on 16 vCPUs (AMD EPYC, Intel Xeon).", "HSE06 single point, 4 runs (164 atoms): 667 to 823 s each on 16 vCPUs (AMD EPYC, Intel Xeon)."]}